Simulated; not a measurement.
{"formula": "ScHfPtCu", "space_group": "F-43m", "property": "Bader charges", "method": {"name": "r²SCAN, with Bader's analysis of the density", "program": "our DFT code", "known_error": "In our tests on over 100 crystals, our DFT code's and VASP's mean charges of an element differed by 0.01 e in the median, and by about 0.3 e at most, in perchlorates, where our DFT code's match a calculation with all the electrons."}, "notes": ["A Bader charge is not an oxidation state: in a salt it's usually smaller, and in an alloy it also counts how the atoms share the space.", "Our own script averages the atoms' charges, and gives any maximum of the density on a bond between two like atoms of a non-metal or metalloid to those atoms.", "Electrons between the atoms, as in an electride, count as an atom's unless the density has a maximum there.", "The values leave out spin–orbit coupling."], "structure": {"cell": {"a": 6.534}, "sites": [["Sc", "4a", 0, 0, 0], ["Hf", "4b", 0.5, 0.5, 0.5], ["Pt", "4c", 0.25, 0.25, 0.25], ["Cu", "4d", 0.75, 0.75, 0.75]], "relaxed_in": "r²SCAN", "starting_structure": "a calculated one from the Open Quantum Materials Database"}, "values": {"mean_charges_e": {"Sc": 1.62, "Hf": 1.63, "Pt": -2.33, "Cu": -0.92}, "mean_basin_volumes_Å3": {"Sc": 10.4, "Hf": 14.3, "Pt": 27.3, "Cu": 17.8}}, "ground_state": {"method": "r²SCAN", "program": "our DFT code", "energy_above_hull_meV_per_atom": 69, "magnetic_order": "none"}, "run_times": {"this_property": ["Our DFT code, r²SCAN single point with Bader charges (4 atoms, 15×15×15 k-mesh): 21 s on 4 vCPUs (AMD EPYC)."]}}